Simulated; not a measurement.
{"material": "amorphous Ta₂Zr₂O₉ on GaN", "family": "amorphous insulators on GaN and silicon carbide", "design": {"channel": "GaN", "host": "Zr", "guest": "Ta", "share": 0.5, "nitrogen": 0}, "what": "one cell of amorphous Ta₂Zr₂O₉", "formula": "Ta16Zr16O72", "method": "Quenched from the melt with the learned potential PET-MAD, which also gave the vibrations, and relaxed with its cell in r²SCAN (our DFT code). The gap with vibrations is from one snapshot, so its difference from the gap at rest is noisy. A gap is at Γ. It passes over one filled level for every 20 anions, and up to as many empty ones that are spread over fewer than ten atoms. The optical permittivity is from r²SCAN in VASP.", "check_against_measurements": {"summary": "Barriers for holes were compared with 18 photoemission values from three groups, mostly of simple oxides on GaN. A change of insulator within one group's values was 0.63 eV off, against 1.03 eV for predicting no change, but among the metal oxides alone it was hardly better than predicting no change. Barriers for electrons failed the same check (1.6 eV off, no better than no change), and oxynitrides, the interface's own dipole and the other properties are unchecked.", "properties": {"barrier for holes": {"bar": "missed, with an error in a change of 0.63 eV, where 0.5 was allowed and predicting no change gives 1.03", "least_change_taken_as_resolved": "0.65 eV"}}, "failed": {"barrier for electrons": "an error in a change of 1.63 eV, against a bar of 0.50 and 1.60 for predicting no change"}}, "known_limit": "Against 12 measured cases on GaN and SiC, ten of this method's conduction edges were within about 0.8 eV, as often high as low. MgO's was about 3 eV too low, and that of an oxide of Al and Ti 1.5 eV too high. So a change in the barrier for electrons between insulators was no better than predicting none.", "caveats": ["By our own rule, a cell is partly crystallised if its cations' strongest Bragg peak is over half a perfect crystal's. Glassy ones have 0.15 to 0.4 of it, and some lie between.", "The hybrid's gaps of these glasses can miss those of real films by about 2 eV either way. Silica's is 9.9 eV against a measured 8.9 (Afanas'ev and Stesmans, 2000), and MgO's barriers on GaN are 2.3 eV for holes and 0.1 for electrons, against a measured 1.2 and 2.8 (Supardan and colleagues, 2019)."], "quench_ps": 14.4, "partly_crystallised": false, "density_g_cm3": 6.175, "optical_permittivity_zz": 4.126, "gap_ev": {"r2scan": 4.188, "hse06": 5.261, "dielectric_dependent_pbe0": 5.958, "dielectric_dependent_pbe0_with_vibrations": 5.591}, "cations": {"Ta": {"anions_around": 5.375, "median_bond_angstrom": 1.951}, "Zr": {"anions_around": 6.125, "median_bond_angstrom": 2.119}}, "largest_force_left_ev_angstrom": 0.044, "structure_from_learned_potential": {"lattice_angstrom": [[11.422, 0.0, 0.0], [0.0, 11.422, 0.0], [0.0, 0.0, 11.422]], "sites_fractional": [["O", 0.4274, 0.3674, 0.1486], ["O", 0.8324, 0.1582, 0.3963], ["O", 0.572, 0.509, 0.4053], ["O", 0.0389, 0.1531, 0.9856], ["O", 0.6141, 0.3768, 0.9586], ["O", 0.4132, 0.2925, 0.8237], ["O", 0.337, 0.2802, 0.3508], ["O", 0.3322, 0.5999, 0.6179], ["Zr", 0.1857, 0.8195, 0.8484], ["O", 0.2262, 0.2939, 0.5625], ["Zr", 0.2898, 0.2143, 0.7298], ["O", 0.7793, 0.9552, 0.0291], ["O", 0.1763, 0.3664, 0.9752], ["Zr", 0.3918, 0.0108, 0.9572], ["Zr", 0.9259, 0.8572, 0.9752], ["O", 0.719, 0.8305, 0.4795], ["Ta", 0.2024, 0.4884, 0.8756], ["O", 0.2297, 0.4118, 0.7338], ["O", 0.7742, 0.5098, 0.887], ["O", 0.0957, 0.9335, 0.9477], ["Ta", 0.9641, 0.2584, 0.3976], ["Ta", 0.3627, 0.7628, 0.585], ["Zr", 0.3799, 0.6675, 0.0151], ["O", 0.9573, 0.284, 0.5587], ["O", 0.7911, 0.6118, 0.4445], ["O", 0.2357, 0.8061, 0.2559], ["Ta", 0.6515, 0.9123, 0.1442], ["O", 0.9732, 0.251, 0.2216], ["O", 0.5128, 0.0284, 0.7992], ["O", 0.7993, 0.7395, 0.7078], ["Ta", 0.0692, 0.2752, 0.0846], ["O", 0.1752, 0.0308, 0.5144], ["O", 0.9293, 0.9729, 0.5757], ["O", 0.8145, 0.7253, 0.941], ["O", 0.0166, 0.7448, 0.8525], ["O", 0.6655, 0.3513, 0.6935], ["Ta", 0.2705, 0.1628, 0.4543], ["O", 0.2777, 0.5019, 0.391], ["O", 0.3736, 0.4936, 0.9367], ["Ta", 0.459, 0.3464, 0.9723], ["O", 0.5603, 0.2064, 0.2568], ["O", 0.3223, 0.8256, 0.7293], ["O", 0.8511, 0.5783, 0.1439], ["Zr", 0.263, 0.4361, 0.2279], ["Zr", 0.0516, 0.0653, 0.8313], ["Ta", 0.2669, 0.4649, 0.546], ["Ta", 0.9417, 0.5924, 0.4912], ["O", 0.2056, 0.7864, 0.516], ["O", 0.3757, 0.1308, 0.5973], ["O", 0.5446, 0.6787, 0.9786], ["Zr", 0.3774, 0.8769, 0.3316], ["O", 0.3913, 0.9208, 0.5099], ["Zr", 0.5941, 0.3998, 0.2625], ["Zr", 0.5152, 0.9833, 0.6284], ["O", 0.8965, 0.3203, 0.794], ["O", 0.3338, 0.0261, 0.1182], ["O", 0.1076, 0.9224, 0.7149], ["O", 0.315, 0.585, 0.1525], ["O", 0.9379, 0.376, 0.0427], ["O", 0.3507, 0.06, 0.3418], ["O", 0.2257, 0.6516, 0.9068], ["O", 0.9952, 0.8096, 0.1342], ["Zr", 0.6148, 0.6811, 0.4812], ["Ta", 0.9084, 0.4408, 0.1953], ["O", 0.604, 0.5305, 0.1582], ["O", 0.7616, 0.3658, 0.2305], ["O", 0.1022, 0.4987, 0.5565], ["O", 0.6985, 0.0145, 0.2646], ["O", 0.0922, 0.4455, 0.1899], ["Ta", 0.5853, 0.4173, 0.5557], ["O", 0.0448, 0.5107, 0.8271], ["O", 0.8891, 0.9883, 0.8412], ["O", 0.2209, 0.2541, 0.1609], ["O", 0.3309, 0.8386, 0.9669], ["O", 0.5997, 0.0664, 0.4936], ["O", 0.7171, 0.1858, 0.8833], ["O", 0.4466, 0.1851, 0.0195], ["Zr", 0.0293, 0.3743, 0.6857], ["O", 0.903, 0.5226, 0.6453], ["O", 0.2636, 0.0759, 0.8424], ["Ta", 0.0747, 0.7835, 0.2724], ["O", 0.4298, 0.3911, 0.5772], ["Zr", 0.3813, 0.1756, 0.1953], ["O", 0.1154, 0.1984, 0.39], ["O", 0.9424, 0.4274, 0.375], ["O", 0.5307, 0.7955, 0.6224], ["O", 0.031, 0.6453, 0.3478], ["O", 0.9662, 0.7476, 0.5529], ["Zr", 0.699, 0.6198, 0.0413], ["Ta", 0.7439, 0.3466, 0.836], ["Zr", 0.6951, 0.0196, 0.873], ["Ta", 0.0837, 0.9015, 0.546], ["O", 0.0328, 0.8986, 0.3745], ["Ta", 0.8066, 0.8675, 0.6091], ["O", 0.7065, 0.7635, 0.1545], ["O", 0.4492, 0.7272, 0.4204], ["O", 0.5675, 0.9667, 0.0044], ["O", 0.6131, 0.5692, 0.6137], ["O", 0.1055, 0.2132, 0.745], ["Ta", 0.669, 0.143, 0.3716], ["O", 0.6993, 0.9667, 0.6926], ["Zr", 0.8916, 0.6241, 0.805], ["O", 0.6449, 0.3029, 0.4428], ["O", 0.5039, 0.8752, 0.2187]]}, "structure_after_r2scan": {"lattice_angstrom": [[11.249, -0.039, -0.118], [-0.039, 11.456, -0.072], [-0.118, -0.072, 11.493]], "sites_fractional": [["O", 0.4286, 0.3704, 0.1533], ["O", 0.8338, 0.1519, 0.3882], ["O", 0.5659, 0.505, 0.41], ["O", 0.0363, 0.1536, 0.9816], ["O", 0.6196, 0.3785, 0.9674], ["O", 0.4135, 0.2947, 0.8301], ["O", 0.3376, 0.2787, 0.3522], ["O", 0.3359, 0.5999, 0.6146], ["Zr", 0.1878, 0.8201, 0.8456], ["O", 0.2251, 0.2921, 0.5621], ["Zr", 0.292, 0.216, 0.7287], ["O", 0.7803, 0.9533, 0.0297], ["O", 0.1704, 0.3713, 0.9748], ["Zr", 0.3916, 0.0148, 0.9584], ["Zr", 0.9288, 0.858, 0.975], ["O", 0.7171, 0.828, 0.4809], ["Ta", 0.2061, 0.4897, 0.8755], ["O", 0.2324, 0.4124, 0.7341], ["O", 0.7751, 0.5096, 0.8868], ["O", 0.0991, 0.9352, 0.9451], ["Ta", 0.9643, 0.2572, 0.393], ["Ta", 0.3589, 0.7629, 0.5821], ["Zr", 0.3829, 0.675, 0.0215], ["O", 0.9573, 0.283, 0.5537], ["O", 0.7873, 0.6089, 0.4415], ["O", 0.2343, 0.8066, 0.2592], ["Ta", 0.6502, 0.9069, 0.1405], ["O", 0.9749, 0.2517, 0.2183], ["O", 0.5126, 0.0308, 0.7984], ["O", 0.7965, 0.7402, 0.7097], ["Ta", 0.0655, 0.2771, 0.0799], ["O", 0.1747, 0.033, 0.5168], ["O", 0.9261, 0.9764, 0.5779], ["O", 0.8176, 0.7226, 0.9424], ["O", 0.0186, 0.7449, 0.8521], ["O", 0.6621, 0.3481, 0.7013], ["Ta", 0.2739, 0.1614, 0.4532], ["O", 0.2778, 0.4995, 0.3922], ["O", 0.3767, 0.4948, 0.9457], ["Ta", 0.4617, 0.3483, 0.9788], ["O", 0.56, 0.2098, 0.2583], ["O", 0.3232, 0.8282, 0.725], ["O", 0.8542, 0.5791, 0.1464], ["Zr", 0.2645, 0.4404, 0.2271], ["Zr", 0.0532, 0.0651, 0.8281], ["Ta", 0.2684, 0.4627, 0.5457], ["Ta", 0.9404, 0.5933, 0.4911], ["O", 0.1983, 0.7854, 0.5167], ["O", 0.3786, 0.1317, 0.5974], ["O", 0.5477, 0.6821, 0.9793], ["Zr", 0.3827, 0.8746, 0.3265], ["O", 0.3908, 0.9189, 0.5061], ["Zr", 0.5942, 0.4039, 0.2647], ["Zr", 0.5147, 0.9833, 0.6284], ["O", 0.8977, 0.3227, 0.7902], ["O", 0.3329, 0.0272, 0.1179], ["O", 0.1066, 0.9224, 0.714], ["O", 0.3132, 0.5886, 0.1538], ["O", 0.9279, 0.374, 0.0417], ["O", 0.3541, 0.0588, 0.3407], ["O", 0.233, 0.6533, 0.9035], ["O", 0.9965, 0.8093, 0.1335], ["Zr", 0.612, 0.678, 0.4847], ["Ta", 0.9093, 0.4414, 0.1963], ["O", 0.6055, 0.5344, 0.1621], ["O", 0.7623, 0.3664, 0.233], ["O", 0.1027, 0.4987, 0.5571], ["O", 0.6833, 0.0088, 0.2663], ["O", 0.0913, 0.4483, 0.1876], ["Ta", 0.588, 0.414, 0.5599], ["O", 0.0467, 0.5133, 0.8238], ["O", 0.8884, 0.9854, 0.84], ["O", 0.2204, 0.2582, 0.158], ["O", 0.3331, 0.842, 0.9642], ["O", 0.5989, 0.0655, 0.4938], ["O", 0.7207, 0.1852, 0.8884], ["O", 0.4471, 0.1877, 0.0237], ["Zr", 0.03, 0.3736, 0.6823], ["O", 0.9017, 0.5243, 0.6418], ["O", 0.2631, 0.0784, 0.84], ["Ta", 0.071, 0.784, 0.2751], ["O", 0.4306, 0.3872, 0.582], ["Zr", 0.3799, 0.1767, 0.1969], ["O", 0.1159, 0.1947, 0.3872], ["O", 0.9459, 0.4268, 0.3747], ["O", 0.5305, 0.7932, 0.6204], ["O", 0.0279, 0.6463, 0.3491], ["O", 0.96, 0.7503, 0.553], ["Zr", 0.7022, 0.6171, 0.0413], ["Ta", 0.7467, 0.3444, 0.8416], ["Zr", 0.6952, 0.0192, 0.8734], ["Ta", 0.0805, 0.9053, 0.5453], ["O", 0.0268, 0.8997, 0.3749], ["Ta", 0.806, 0.8661, 0.6113], ["O", 0.7138, 0.7628, 0.1538], ["O", 0.4462, 0.7255, 0.4173], ["O", 0.5667, 0.9668, 0.002], ["O", 0.6175, 0.566, 0.6159], ["O", 0.106, 0.214, 0.744], ["Ta", 0.6666, 0.1422, 0.373], ["O", 0.6974, 0.9664, 0.6926], ["Zr", 0.891, 0.6243, 0.8046], ["O", 0.651, 0.3019, 0.4473], ["O", 0.4968, 0.8555, 0.2009]]}, "run_times": ["r²SCAN and HSE06 on the channel's crystal in our DFT code (4 atoms): 11 s on 16 vCPUs (Intel Xeon).", "melt, quench and vibrations of the glass with PET-MAD, 6 runs (104 atoms): 978 to 2,252 s each on 4 vCPUs (AMD EPYC, Intel Xeon).", "r²SCAN relaxation of the glass in our DFT code, 6 runs (104 atoms): 138 to 628 s each on 16 vCPUs (AMD EPYC, Intel Xeon).", "levels of the glass in our DFT code, once with HSE06 and twice with dielectric-dependent PBE0, 6 runs (104 atoms): 210 to 450 s each on 16 vCPUs (AMD EPYC).", "melt and quench of the insulator on the channel with PET-MAD, 10 runs (281 atoms): 1,207 to 1,515 s each on 16 vCPUs (AMD EPYC).", "r²SCAN relaxation of the stack in our DFT code, 10 runs (371 atoms): 382 to 901 s each on 16 vCPUs (AMD EPYC, Intel Xeon)."]}